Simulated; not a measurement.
{"formula": "La5B3O13", "space_group": "P6_3/m", "property": "orbital make-up of the electronic states", "method": {"name": "r²SCAN, with Löwdin's projections of the states", "program": "our DFT code", "known_error": "In our tests on 61 crystals, our DFT code and VASP agreed within 0.05 eV on a centre and 1 point on a share nine times in ten, but another choice of orbitals often changes a share by 10 to 60% of itself, and typically moves a centre by 0.1 eV, or by 0.3 for an early metal's d and 0.7 for a metal's p."}, "notes": ["Our DFT code projects the states on free atoms' orbitals, made orthogonal by Löwdin's method, and our own script averages over energy, so counts and shares are approximate.", "A shell's centre is the mean energy of the middle 80% of its filled states, over all its element's atoms, and its marks are the means around their 10% and 90% points. Its count includes its share of the bonds, so a formally empty shell has one too.", "What a shell has below the lowest energy that is counted, as in the 2s bands of N, O and F, is left out, so its count can be short.", "Energies are from the Fermi level, and states are counted down to −12 eV. A shell may have gaps between its marks, so its centre is a mean and needn't be a level. Weight in a distant band can pull a mark far out, and the centre too.", "Densities of states are of both spins, and are converged to about 5%, except beside narrow peaks and in dips. Those at the Fermi level are averaged over about 0.1 eV, so beside a steep edge they take in its tail.", "The rest of the states lies in shells that aren't named, such as most elements' outer s, or in no orbital, as between the atoms. Most metals' empty p shells aren't projected on, so their neighbours' counts and shares take in part of that weight.", "The d shell of La is wide enough to take in part of the neighbours' states, so its weight in the filled states and at the Fermi level can be too high.", "The f shell of La is empty in the free atom, so its count is mixed in from other states, and its weight in the filled states and at the Fermi level depends much on the projection.", "The remaining notes are on the crystal's structure and ground state.", "r²SCAN can give a metal moments that are too large, or that the real one lacks, and can choose the wrong order."], "caution": "The crystal's structure or ground state is in some doubt; see the notes after the results.", "structure": {"cell": {"a": 9.291, "c": 7.167}, "sites": [["La", "4f", "1/3", "2/3", 0.0036], ["La", "6h", 0.2563, 0.0229, 0.25], ["B", "6h", 0.0347, 0.6295, 0.25], ["O", "2a", 0, 0, 0.25], ["O", "6h", 0.1248, 0.5366, 0.25], ["O", "6h", 0.484, 0.3378, 0.25], ["O", "12i", 0.0852, 0.7369, 0.0819]], "relaxed_in": "r²SCAN", "starting_structure": "a calculated one from the Materials Project"}, "values": {"filled_shells": {"La 5d": {"electrons_per_atom": 1.1, "centre_eV": -2.31, "lower_mark_eV": -4.9, "upper_mark_eV": -0.7}, "La 4f": {"electrons_per_atom": 0.2, "centre_eV": -1.39, "lower_mark_eV": -4.2, "upper_mark_eV": -0.3}, "B 2p": {"electrons_per_atom": 0.9, "centre_eV": -4.27, "lower_mark_eV": -4.8, "upper_mark_eV": -3.6}, "O 2p": {"electrons_per_atom": 4.7, "centre_eV": -1.99, "lower_mark_eV": -4.8, "upper_mark_eV": -0.4}}, "states_at_the_fermi_level_per_eV_per_atom": 0.51, "mean_states_per_eV_per_atom_in_ranges_from_the_fermi_level": {"−1.5 to 0 eV": 1.05, "−0.3 to 0 eV": 0.61, "0 to 0.3 eV": 0.31, "0 to 1.5 eV": 0.061}, "shares_at_the_fermi_level_percent": {"O 2p": 92, "La 5d": 3, "La 4f": 2, "the rest": 3}, "states_at_the_fermi_level_per_eV_per_atom_of_its_element": {"La 5d": 0.062, "La 4f": 0.052, "B 2p": 0.003, "O 2p": 0.76}}, "ground_state": {"method": "r²SCAN", "program": "our DFT code", "energy_above_hull_meV_per_atom": 108, "magnetic_order": "ferromagnetic", "kind_of_order_is_decided_in_this_method": false}, "notes_on_the_results": {"notes": ["Within 1.5 eV of the Fermi level the density of states, per eV and atom and averaged over about 0.1 eV, is highest (1.35) at −0.65 eV. It stays above half of that from −1.98 to −0.23 eV, which reaches beyond those 1.5 eV. Within 1.5 eV of the Fermi level it is lowest (0.000) at the upper end of that range.", "The remaining notes are on the crystal's structure and ground state.", "The ground state's Fermi level lies about 0.3 eV below a gap of about 5.1 eV, with 4 holes between them for every 42 atoms. The crystal's carriers and moments are those of holes in its anions' p bands. A functional without exact exchange spreads such holes too far, and so can a hybrid on the same symmetric structure. A real crystal would probably trap them, on single anions or in bonds between two, and not be a magnetic metal."]}, "run_times": {"this_property": ["Our DFT code, r²SCAN single point with density of states (42 atoms, 5×5×5 k-mesh, 576-point k-mesh for the density of states, spin-polarised): 3.6 min on 16 vCPUs (Intel Xeon)."]}}